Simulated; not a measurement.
{"formula": "C4H3ClO4", "space_group": "P2_1/c", "property": "orbital make-up of the electronic states", "method": {"name": "r²SCAN+rVV10, with Löwdin's projections of the states", "program": "our DFT code", "known_error": "In our tests on 61 crystals, our DFT code and VASP agreed within 0.05 eV on a centre and 1 point on a share nine times in ten, but another choice of orbitals often changes a share by 10 to 60% of itself, and typically moves a centre by 0.1 eV, or by 0.3 for an early metal's d and 0.7 for a metal's p."}, "notes": ["Our DFT code projects the states on free atoms' orbitals, made orthogonal by Löwdin's method, and our own script averages over energy, so counts and shares are approximate.", "A shell's centre is the mean energy of the middle 80% of its filled states, over all its element's atoms, and its marks are the means around their 10% and 90% points. Its count includes its share of the bonds, so a formally empty shell has one too.", "Energies are from the valence-band top, and states are counted down to −12 eV. A shell may have gaps between its marks, so its centre is a mean and needn't be a level. Weight in a distant band can pull a mark far out, and the centre too.", "The shares of the highest filled and the lowest empty state are means over any states that are degenerate with them. Those within 0.3 eV can differ, since a flatter band nearby can outweigh that state.", "The rest of the states lies in shells that aren't named, such as most elements' outer s, or in no orbital, as between the atoms.", "The remaining notes are on the crystal's structure and ground state.", "In a crystal of molecules, the gap in r²SCAN+rVV10 was typically 35 to 45% narrower than by G₀W₀ in our tests."], "caution": "Some of these results are doubtful; see the notes after them.", "structure": {"cell": {"a": 7.571, "b": 4.903, "c": 15.285, "beta": 92.56}, "sites": [["C", "4e", 0.1302, 0.2155, 0.0662], ["C", "4e", 0.1312, 0.0427, 0.1336], ["C", "4e", 0.2933, 0.5389, 0.6881], ["C", "4e", 0.295, 0.1693, 0.5362], ["H", "4e", 0.0063, 0.2232, 0.534], ["H", "4e", 0.3874, 0.6143, 0.9637], ["H", "4e", 0.4576, 0.6648, 0.2059], ["O", "4e", 0.27, 0.5301, 0.9799], ["O", "4e", 0.3497, 0.7184, 0.1692], ["O", "4e", 0.3525, 0.1105, 0.2463], ["O", "4e", 0.4415, 0.2452, 0.0622], ["Cl", "4e", 0.0598, 0.0993, 0.8314]], "relaxed_in": "r²SCAN+rVV10", "starting_structure": "a measured one from the Crystallography Open Database"}, "values": {"filled_shells": {"C 2p": {"electrons_per_atom": 2.3, "centre_eV": -5.16, "lower_mark_eV": -9.8, "upper_mark_eV": -0.7}, "H 1s": {"electrons_per_atom": 0.5, "centre_eV": -6.91, "lower_mark_eV": -10.9, "upper_mark_eV": -3.1}, "O 2p": {"electrons_per_atom": 4.7, "centre_eV": -3.63, "lower_mark_eV": -8.3, "upper_mark_eV": -0.7}, "Cl 3p": {"electrons_per_atom": 5.0, "centre_eV": -2.51, "lower_mark_eV": -6.0, "upper_mark_eV": -0.4}}, "shares_within_0.3_eV_of_the_valence_band_top_percent": {"C 2p": 46, "Cl 3p": 27, "O 2p": 25, "the rest": 1}, "shares_within_0.3_eV_of_the_conduction_band_bottom_percent": {"C 2p": 68, "O 2p": 19, "Cl 3p": 6, "H 1s": 1, "the rest": 6}, "shares_of_the_highest_filled_state_percent": {"C 2p": 51, "Cl 3p": 28, "O 2p": 20, "the rest": 1}, "shares_of_the_lowest_empty_state_percent": {"C 2p": 67, "O 2p": 19, "Cl 3p": 6, "H 1s": 1, "the rest": 7}}, "ground_state": {"method": "r²SCAN+rVV10", "program": "our DFT code", "energy_above_hull_meV_per_atom": 213, "magnetic_order": "none"}, "notes_on_the_results": {"notes": ["What a shell has below the lowest energy that is counted, as in the 2s bands of N, O and F, is left out, so its count can be short. That limit may run through a band here, so the marks and centres of H 1s may depend on it.", "The remaining notes are on the crystal's structure and ground state.", "Its volume ends 6% smaller than in the measured structure from which it began. The calculation leaves out thermal and zero-point expansion."]}, "run_times": {"this_property": ["Our DFT code, r²SCAN+rVV10 single point with density of states (48 atoms, 60 k-points, 384-point k-mesh for the density of states): 2.1 min on 16 vCPUs (Intel Xeon)."]}}